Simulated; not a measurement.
{"formula": "LaMg3Ni8", "space_group": "R3m", "property": "plasma frequency and Fermi velocity", "method": {"name": "r²SCAN", "program": "The DFT code and BoltzTraP2 26.3.1", "known_error": "In our tests on 28 metals, its plasma frequencies missed the measured ones by 13% in the median and were mostly too high, most of all in the magnets Fe and FeSn, at 1.7 and 2.6 times the measured."}, "notes": ["BoltzTraP2 interpolated the bands from 144 irreducible k-points. The sums over the Fermi surface are at 300 K, without spin–orbit coupling. The plasma frequency is Drude's, unscreened. All electrons are taken to have one mean free path λ, which isn't calculated. Correlations that make electrons heavier are left out.", "These are the figures of the magnetic order that is given, and can change much with that order."], "caution": "The crystal's structure or ground state is in some doubt; see the notes after the results.", "values": {"plasma_frequency_eV": 2.57, "rms_fermi_velocity_1e5_m_per_s": 2.11, "resistivity_times_mean_free_path_1e-16_ohm_m2": 18.7, "lowest_plasma_frequency_eV": 1.75, "highest_plasma_frequency_eV": 2.89, "resistivity_times_mean_free_path_along_best_axis_1e-16_ohm_m2": 15.6, "resistivity_times_mean_free_path_along_worst_axis_1e-16_ohm_m2": 31.6, "spin_polarisation_of_current_percent": 15}, "structure": {"cell": {"a": 4.862, "c": 24.281}, "sites": [["La", "3a", 0, 0, 0], ["Mg", "3a", 0, 0, 0.129], ["Mg", "3a", 0, 0, 0.4958], ["Mg", "3a", 0, 0, 0.612], ["Ni", "3a", 0, 0, 0.3103], ["Ni", "3a", 0, 0, 0.8119], ["Ni", "9b", 0.1657, 0.8343, 0.3988], ["Ni", "9b", 0.1693, 0.8307, 0.8917]], "relaxed_in": "r²SCAN", "starting_structure": "a calculated one from the Alexandria database"}, "ground_state": {"method": "r²SCAN", "program": "dft", "energy_above_hull_meV_per_atom": 16, "magnetic_order": "ferromagnetic", "kind_of_order_is_decided_in_this_method": false}, "notes_on_the_results": {"notes": ["The plasma frequency is 2.89 eV in the ab plane and 1.75 along c, with a root mean square of 2.57.", "The resistivity times λ is 15.6 × 10⁻¹⁶ Ω m² in the ab plane and 31.6 along c, with a harmonic mean of 18.7.", "The mean plasma frequency is 1.95 eV for the majority spin and 1.68 eV for the minority spin, which add in squares. In these sums the two spins have 0.21 and 0.57 states per eV and atom, with root-mean-square velocities of 3.07 and 1.62 × 10⁵ m/s. With one relaxation time, the current's spin polarisation is 15%, in favour of the majority spin.", "The remaining notes are on the crystal's structure and ground state.", "The magnetic order is undecided, since the lowest states are too close to rank with confidence. DFT often gives a metal weak moments that the real one lacks, so this one's may not be real."]}, "run_times": {"this_property": ["r²SCAN single point with band energies, 3 runs (12 atoms, 500 k-points, spin-polarised): from 32 s (bands at 58 k-points) to 71 s (bands at 320 k-points) on 16 vCPUs (AMD EPYC), summing to 2.4 min.", "BoltzTraP2, band interpolation and Boltzmann transport, 2 runs (12 atoms, 18 bands): 6 s (58 irreducible k-points) and 7 s (144 irreducible k-points) on 4 vCPUs (AMD EPYC).", "Together these used 40 vCPU-minutes."]}}